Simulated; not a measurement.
{"formula": "NaAgSe", "space_group": "Pnma", "property": "refractive index and optical absorption", "method": {"name": "r²SCAN by independent particles, moved to HSE06's gap, without excitons, local fields, phonons or spin–orbit coupling", "program": "dft", "known_error": "In our tests on 54 crystals with direct gaps over 1.2 eV, it missed the refractive index measured below the gap by 3% on average, while Abbe numbers were about a quarter too high, and absorption near the edge was often only half the measured."}, "notes": ["The onsets share the error of HSE06's gap. In our tests on 80 compounds of Cu or Ag, HSE06 missed the measured gap by 0.35 eV on average, and was usually too narrow.", "The remaining notes are on the crystal's structure and ground state.", "r²SCAN puts Cu's and Ag's filled d levels too high, so such a compound's gap is typically 0.6 to 1.1 eV too narrow, and can close."], "caution": "Some of these results are doubtful; see the notes after them.", "structure": {"cell": {"a": 7.326, "b": 4.272, "c": 8.177}, "sites": [["Na", "4c", 0.0356, 0.25, 0.175], ["Ag", "4c", 0.1273, 0.25, 0.5559], ["Se", "4c", 0.2526, 0.25, 0.8722]], "relaxed_in": "r²SCAN", "starting_structure": "a calculated one from the Open Quantum Materials Database"}, "values": {"refractive_index_at_long_wavelengths": 2.7, "electronic_permittivity": 7.28, "refractive_index_at_589_nm": 2.76, "refractive_index_at_589_nm_by_polarisation": {"along a": 2.68, "along b": 2.63, "along c": 2.96}, "birefringence_at_long_wavelengths": 0.064, "birefringence_at_589_nm": 0.329, "abbe_number": null, "onset_of_direct_absorption_at_1_per_μm_eV": 0.9, "onset_above_band_gap_eV": 0.09, "onset_of_direct_absorption_at_10_per_μm_eV": 2.38, "direct_absorption_at_589_nm_per_μm": 8.2, "efficiency_of_an_ideal_solar_cell_0.5_μm_thick_by_direct_absorption_percent": 24.5}, "ground_state": {"method": "r²SCAN", "program": "dft", "energy_above_hull_meV_per_atom": 0, "magnetic_order": "none"}, "notes_on_the_results": {"notes": ["Every transition is moved up by 0.40 eV, which makes the least direct gap 0.81 eV, as in HSE06. That is also its band gap.", "The transition across r²SCAN's least direct gap, at Γ, is allowed: its Kane energy 2|p|²/m is 1.52 eV, as a mean over polarisations (0.00 along a, 4.6 along b and 0.00 along c).", "Some polarisation reaches 1 per μm at 0.82 eV, and at 1.28 eV all of them do, a spread of 0.46 eV. By axis, it is first reached at 0.98 eV along a, 0.82 eV along b and 1.28 eV along c.", "Up to 8 eV, the mean ε₂, smoothed by 0.1 eV, has peaks of 5.6 at 3.7 eV, 8.8 at 6.1 eV and 7.1 at 7.1 eV.", "Light of 589 nm lies above the direct gap, so the index there is the real part of a complex one, which we haven't tested and which can change fast with the wavelength. The mean index rises by 0.0567 from 656 to 486 nm, for an Abbe number of 31.1, which doesn't count, since the crystal absorbs at or near those wavelengths.", "Sunlight (AM1.5G) offers 53.9 mA/cm² above the band gap of 0.81 eV, of which a film 500 nm thick on a mirror, with no reflection at its front, absorbs 50.7. With only the radiative loss of a perfect absorber with that gap, a film's efficiency would be 24.5%."]}, "run_times": {"this_property": ["HSE06 single point with band energies (12 atoms, 72 k-points, bands at 2 k-points): 37 s on 16 vCPUs (Intel Xeon).", "HSE06 single point (12 atoms, 72 k-points): 42 s on 16 vCPUs (Intel Xeon).", "r²SCAN single point with independent-particle optics (12 atoms, 144 k-points, 72-point k-mesh for the optics, 137 bands, k·p interpolation between the k-points): 1.9 min on 4 vCPUs (Intel Xeon).", "r²SCAN single point with independent-particle optics (12 atoms, 144 k-points, 1 k-point for the optics, 16 empty bands): 27 s on 4 vCPUs (Intel Xeon).", "Together these used 31 vCPU-minutes."]}}